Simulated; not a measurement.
{"formula": "Dy2VO5", "space_group": "P2_1/c", "property": "band gap", "method": {"name": "HSE06, without phonons or spin–orbit coupling", "program": "our DFT code", "known_error": "In our tests on seven magnetic oxides of Ti or V, HSE06's gap was 0.9 to 2.2 eV wider than the measured one."}, "notes": ["Real 4f levels can lie within the gap, and absorb light below it.", "Excitations within a partly filled d shell can absorb light far below this gap.", "Coordinates of k are in the reciprocal axes of the conventional cell.", "The remaining notes are on the crystal's structure and ground state.", "Dy is calculated as trivalent, with its 4f electrons held in the core, so their moment and levels are left out. Its PAW file is pslibrary's, regenerated with an added f projector that was set by agreement with VASP.", "r²SCAN+U can choose the wrong magnetic order, or give one to a crystal that really has none.", "A U can give moments to a compound with one d electron that really has none, as it does the metal SrVO₃, and VO₂, whose ions really pair."], "values": {"band_gap_eV": 3.03, "gap_type": "direct", "valence_top_at": "zone-boundary point k = (0.5, 0, −0.5)", "conduction_bottom_at": "zone-boundary point k = (0.5, 0, −0.5)", "least_direct_gap_eV": 3.03, "sizes_of_the_largest_moments_within_atomic_spheres_μB": {"V": 0.71}}, "structure": {"cell": {"a": 9.171, "b": 7.018, "c": 6.703, "beta": 95.24}, "sites": [["Dy", "4e", 0.0287, 0.1184, 0.2325], ["Dy", "4e", 0.3484, 0.1476, -0.0413], ["V", "4e", 0.3075, 0.6023, -0.0386], ["O", "4e", 0.1095, 0.6421, 0.9567], ["O", "4e", 0.1042, 0.1193, 0.9104], ["O", "4e", 0.2789, 0.0829, 0.2666], ["O", "4e", 0.3775, 0.0671, 0.6391], ["O", "4e", 0.3982, 0.6757, 0.4841]], "relaxed_in": "r²SCAN+U (U = 1 eV on V)", "starting_structure": "a calculated one from the Materials Project"}, "ground_state": {"method": "r²SCAN+U", "program": "our DFT code", "energy_above_hull_meV_per_atom": 41, "band_gap_eV": 1.43, "magnetic_order_without_4f_moments": "antiferromagnetic"}, "notes_on_the_results": {"notes": ["The valence bands are as high at the zone-boundary point k = (0, 0, 0.5), to within 0.01 eV."]}, "run_times": {"this_property": ["Our DFT code, HSE06 single point with band energies (32 atoms, 18 k-points, bands at 6 k-points, spin-polarised): 17 min on 16 vCPUs (AMD EPYC)."]}}